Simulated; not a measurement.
{"formula": "AgIn(BF4)2", "space_group": "P-3", "property": "refractive index and optical absorption", "method": {"name": "r²SCAN by independent particles, moved to HSE06's gap, without excitons, local fields, phonons or spin–orbit coupling", "program": "dft", "known_error": "In our tests on 54 crystals with direct gaps over 1.2 eV, it missed the refractive index measured below the gap by 3% on average, while Abbe numbers were about a quarter too high, and absorption near the edge was often only half the measured."}, "notes": ["The onsets rest on HSE06's gap, which is too narrow in such halides, and leave out excitons, which lower a real edge and so take back part of that error. In our tests on five, that gap lay from 1.5 eV under the measured edge of absorption to 0.3 above it.", "The remaining notes are on the crystal's structure and ground state.", "r²SCAN puts Cu's and Ag's filled d levels too high, so such a compound's gap is typically 1 to 2 eV too narrow, and can close."], "caution": "Some of these results are doubtful; see the notes after them.", "values": {"refractive_index_at_long_wavelengths": 1.49, "electronic_permittivity": 2.23, "refractive_index_at_589_nm": 1.51, "refractive_index_at_589_nm_by_polarisation": {"across c": 1.5, "along c": 1.52}, "birefringence_at_long_wavelengths": 0.011, "birefringence_at_589_nm": 0.013, "abbe_number": 47, "onset_of_direct_absorption_at_1_per_μm_eV": 6.38, "onset_above_band_gap_eV": 1.38, "onset_of_direct_absorption_at_10_per_μm_eV": 6.55, "direct_absorption_at_589_nm_per_μm": 0, "efficiency_of_an_ideal_solar_cell_0.5_μm_thick_by_direct_absorption_percent": 0.0}, "structure": {"cell": {"a": 5.005, "c": 8.287}, "sites": [["Ag", "1a", 0, 0, 0], ["In", "1b", 0, 0, 0.5], ["B", "2d", "1/3", "2/3", 0.2515], ["F", "2d", "1/3", "2/3", 0.422], ["F", "6g", 0.0707, 0.3995, 0.1975]], "relaxed_in": "r²SCAN", "starting_structure": "a calculated one from the Alexandria database"}, "ground_state": {"method": "r²SCAN", "program": "dft", "energy_above_hull_meV_per_atom": 48, "magnetic_order": "none"}, "notes_on_the_results": {"notes": ["Every transition is moved up by 1.58 eV, which makes the least direct gap 5.67 eV, as in HSE06. The band gap in HSE06 is 5.00 eV, and without phonons nothing is absorbed between the two.", "The transition across r²SCAN's least direct gap, at A, is forbidden or nearly so: its Kane energy 2|p|²/m is under 0.01 eV. The first transition at that point whose mean Kane energy is 1 eV or more lies 0.76 eV higher.", "Direct absorption that is under 1 per μm, but can still matter in a thick piece, begins at the least direct gap of 5.67 eV.", "Some polarisation reaches 1 per μm at 6.11 eV, and at 6.58 eV all of them do, a spread of 0.47 eV. By axis, it is first reached at 6.58 eV across c and 6.11 eV along c.", "Up to 13 eV, the mean ε₂, smoothed, has 5 peaks, of which the lowest in energy and the most prominent are 2.8 at 7.4 eV, 2.1 at 8.4 eV, 1.2 at 10.5 eV and 1.1 at 11.9 eV.", "Spin–orbit coupling, which is left out, narrows the least direct gap by 0.10 eV, and may move the onsets by as much."]}, "run_times": {"this_property": ["HSE06 single point with band energies (12 atoms, 36 k-points, bands at 2 k-points): 12 s on 16 vCPUs (AMD EPYC).", "r²SCAN single point with independent-particle optics, 2 runs (12 atoms, 150 k-points): 12 s (1 k-point for the optics, 22 empty bands) and 16 min (39 empty bands) on 4 vCPUs (AMD EPYC).", "Together these used 68 vCPU-minutes."]}}